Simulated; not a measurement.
{"formula": "NiIr2InB", "space_group": "P4/mmm", "property": "plasma frequency and Fermi velocity", "method": {"name": "r²SCAN", "program": "The DFT code and BoltzTraP2 26.3.1", "known_error": "In our tests on 28 metals, its plasma frequencies missed the measured ones by 13% in the median and were mostly too high, most of all in the magnets Fe and FeSn, at 1.7 and 2.6 times the measured."}, "notes": ["BoltzTraP2 interpolated the bands from 4692 irreducible k-points. The sums over the Fermi surface are at 300 K, without spin–orbit coupling. The plasma frequency is Drude's, unscreened. All electrons are taken to have one mean free path λ, which isn't calculated. Correlations that make electrons heavier are left out."], "structure": {"cell": {"a": 4.123, "c": 3.947}, "sites": [["Ni", "1a", 0, 0, 0], ["Ir", "2e", 0, 0.5, 0.5], ["In", "1c", 0.5, 0.5, 0], ["B", "1b", 0, 0, 0.5]], "relaxed_in": "r²SCAN", "starting_structure": "a calculated one from the Alexandria database"}, "values": {"plasma_frequency_eV": 2.24, "rms_fermi_velocity_1e5_m_per_s": 3.37, "resistivity_times_mean_free_path_1e-16_ohm_m2": 37.9, "lowest_plasma_frequency_eV": 2.01, "highest_plasma_frequency_eV": 2.64, "resistivity_times_mean_free_path_along_best_axis_1e-16_ohm_m2": 25.6, "resistivity_times_mean_free_path_along_worst_axis_1e-16_ohm_m2": 49.7}, "ground_state": {"method": "r²SCAN", "program": "dft", "energy_above_hull_meV_per_atom": 56, "magnetic_order": "none"}, "notes_on_the_results": {"notes": ["The plasma frequency is 2.01 eV in the ab plane and 2.64 along c, with a root mean square of 2.24. On their own k-mesh, these sums have 0.23 states per eV and atom at the Fermi level.", "The resistivity times λ is 49.7 × 10⁻¹⁶ Ω m² in the ab plane and 25.6 along c, with a harmonic mean of 37.9."]}, "run_times": {"this_property": ["r²SCAN single point with band energies, 6 runs (5 atoms, 640 k-points): from 7 s (bands at 115 k-points) to 15 s (bands at 320 k-points) on 4 vCPUs (AMD EPYC), summing to 74 s.", "r²SCAN single point with band energies, 4 runs (5 atoms, 640 k-points): from 6 s (bands at 666 k-points) to 13 s (bands at 2,346 k-points) on 16 vCPUs (AMD EPYC), summing to 40 s.", "BoltzTraP2, band interpolation and Boltzmann transport, 4 runs (5 atoms, 4 bands): from 5 s (273 irreducible k-points) to 25 s (1,728 irreducible k-points) on 4 vCPUs (AMD EPYC), summing to 43 s.", "BoltzTraP2, band interpolation and Boltzmann transport (5 atoms, 4 bands, 4,692 irreducible k-points): 98 s on 32 vCPUs (Intel Xeon).", "Together these used 71 vCPU-minutes."]}}